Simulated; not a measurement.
{"formula": "Er3Ga5O12", "space_group": "Ia-3d", "property": "effective masses", "method": {"name": "r²SCAN without spin–orbit coupling or phonons, as the bare bands' conductivity masses, averaged over each edge's carriers at 300 K", "program": "Our DFT code and BoltzTraP2 26.3.1"}, "notes": ["The distance to the next band is the least at one k-point, among the states within 0.1 eV of the edge.", "Real 4f levels, which are left out, can lie within the gap, and then take the place of a band edge.", "The remaining notes are on the crystal's structure and ground state.", "Er is calculated as trivalent, with its 4f electrons held in the core, so their moment and levels are left out. Its PAW file is pslibrary's, regenerated with an added f projector that was set by agreement with VASP.", "The gap in r²SCAN is usually too narrow, but the 4f levels that are left out, above all Pr's and Tb's, can really lie inside a wide gap, and make the real one narrower still."], "caution": "Some of these results are doubtful; see the notes after them.", "structure": {"cell": {"a": 12.203}, "sites": [["Er", "24c", 0.125, 0, 0.25], ["Ga", "16a", 0, 0, 0], ["Ga", "24d", 0.375, 0, 0.25], ["O", "96h", 0.0269, 0.0565, 0.6503]], "relaxed_in": "r²SCAN", "starting_structure": "a measured one from the Crystallography Open Database"}, "values": {"electron_mass_mₑ": 0.34, "electron_density_of_states_mass_mₑ": 0.33, "effective_density_of_conduction_states_at_300_K_per_cm3": 4.8e+18, "conduction_bottom_at": "Γ", "distance_to_the_next_conduction_band_eV": 1.33, "hole_mass_mₑ": 5.5, "hole_density_of_states_mass_mₑ": 12, "effective_density_of_valence_states_at_300_K_per_cm3": 9.9e+20, "valence_top_at": "Γ", "distance_to_the_next_valence_band_eV": 0.0}, "ground_state": {"method": "r²SCAN", "program": "our DFT code", "energy_above_hull_meV_per_atom": 0, "magnetic_order_without_4f_moments": "none"}, "notes_on_the_results": {"notes": ["Three bands meet at the valence top, to within 5 meV."], "on_the_method": {"known_error": "We have no test on bands as narrow as its holes', whose masses depend strongly on the functional, and whose real carriers often hop as small polarons."}}, "run_times": {"this_property": ["Our DFT code, r²SCAN single point with band energies, 7 runs (80 atoms, 3×3×3 k-mesh): from 19 s (bands at 8 k-points) to 5.5 min (bands at 320 k-points) on 16 vCPUs (AMD EPYC), summing to 14 min.", "BoltzTraP2, band interpolation and Boltzmann transport (80 atoms, 23 bands, 112 irreducible k-points): 5 s on 4 vCPUs (AMD EPYC).", "Together these used 3.8 vCPU-hours."]}}